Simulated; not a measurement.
{"material": "amorphous Si₆₈Ca₂₅Zr₇ oxynitride with 5% N", "nominal_atomic_percent": {"Ca": 9.23, "N": 3.15, "O": 59.91, "Si": 25.12, "Zr": 2.59}, "how_its_cells_were_made": "The learned potential PET-MAD-S 1.6 cooled 6 melts of about 100 atoms (starting temperature 3700 to 4100 K) at 82 to 90 K/ps, with its pressure corrected to DFT's, to 45% of their starting temperature, and then to 300 K in a few ps. VASP, in r²SCAN+rVV10 without spin, then relaxed each glass's atoms and volume at 0 K. Springs kept the hot anions from pairing. So fast a quench leaves more disorder than a real glass has, and the composition may really crystallise or unmix.", "cell": "Number 2 of 6. One cell's values scatter about the glass's.", "atoms_in_the_cell": {"Ca": 10, "N": 2, "O": 61, "Si": 25, "Zr": 2}, "structure": {"method": "A learned potential's quench, last relaxed in r²SCAN+rVV10 by our DFT code.", "cubic_cell_side_angstrom": 11.064, "positions_angstrom": {"Ca": [[4.68, 1.86, 5.05], [1.98, 0.16, 10.91], [7.96, 4.06, 0.27], [5.47, 5.47, 9.63], [0.71, 8.31, 2.18], [10.66, 2.18, 8.48], [5.42, 7.61, 5.66], [6.6, 10.26, 3.11], [5.37, 1.23, 10.37], [0.19, 10.36, 5.87]], "N": [[2.98, 7.79, 1.56], [10.16, 2.03, 1.96]], "O": [[3.56, 1.82, 6.95], [2.73, 7.67, 8.43], [3.16, 10.86, 5.24], [4.88, 6.5, 3.13], [5.11, 6.54, 7.7], [1.48, 9.15, 4.07], [1.47, 3.34, 1.35], [1.59, 8.99, 10.18], [2.88, 10.76, 2.54], [7.64, 6.5, 5.31], [8.72, 10.73, 1.81], [8.54, 7.21, 7.81], [8.05, 0.39, 5.44], [6.37, 10.91, 0.78], [1.11, 6.09, 5.12], [9.98, 0.13, 7.95], [7.81, 4.79, 3.34], [6.85, 6.15, 0.4], [3.69, 5.83, 5.26], [7.79, 7.33, 2.67], [5.2, 4.07, 3.87], [4.71, 9.03, 7.44], [0.31, 1.89, 10.59], [1.7, 9.9, 7.58], [0.53, 4.9, 9.43], [3.08, 2.22, 3.2], [5.65, 0.36, 6.57], [0.24, 10.43, 1.35], [7.91, 2.41, 7.06], [9.48, 2.58, 4.85], [0.77, 6.55, 0.44], [0.86, 1.62, 6.59], [6.71, 9.33, 5.24], [8.95, 3.47, 9.24], [7.58, 10.1, 7.75], [10.48, 8.21, 5.71], [3.7, 0.14, 9.27], [6.39, 3.33, 9.29], [10.28, 4.32, 0.51], [2.36, 3.7, 5.74], [0.7, 3.12, 3.82], [2.14, 5.54, 7.47], [7.49, 4.88, 7.43], [5.71, 8.37, 1.72], [1.97, 3.17, 8.38], [8.3, 0.05, 10.13], [4.62, 7.67, 10.01], [5.17, 0.81, 3.16], [9.61, 6.45, 10.08], [9.91, 6.42, 3.84], [10.55, 0.46, 3.74], [3.1, 5.26, 9.93], [9.89, 5.6, 6.29], [4.19, 8.88, 3.8], [6.67, 3.08, 1.77], [7.86, 8.71, 0.43], [2.75, 4.79, 3.07], [3.74, 1.37, 0.77], [0.18, 7.66, 8.35], [6.96, 2.58, 4.53], [9.4, 9.04, 9.39]], "Si": [[2.86, 9.93, 3.97], [2.0, 3.36, 2.86], [6.95, 10.5, 6.3], [8.85, 10.41, 8.72], [4.33, 7.91, 2.46], [7.8, 10.36, 0.43], [10.23, 0.27, 2.07], [2.02, 4.72, 8.85], [4.11, 5.26, 3.78], [7.03, 7.53, 1.19], [7.67, 3.48, 8.29], [1.45, 8.67, 8.57], [3.83, 1.02, 2.31], [0.02, 2.85, 0.76], [2.26, 5.31, 5.91], [2.13, 2.51, 6.86], [10.5, 2.14, 3.67], [6.68, 3.6, 3.25], [8.29, 6.27, 3.77], [10.85, 5.59, 10.69], [8.12, 2.0, 5.51], [8.39, 6.02, 6.73], [10.67, 6.71, 5.31], [9.7, 7.57, 8.88], [4.38, 7.78, 8.4]], "Zr": [[2.67, 7.27, 10.78], [3.7, 10.85, 7.38]]}}, "density": {"method": "The volume that VASP's r²SCAN+rVV10 gave after the learned potential's quench.", "known_error": "It was 4% from the measured density (root mean square) in 45 oxide glasses and dense films.", "g_per_cm3": 2.81}, "thermal_conductivity": {"method": "Calculated by the harmonic theory of Allen and Feldman, in r²SCAN+rVV10 without spin, by our plane-wave PAW DFT code. That relaxed the cell's atoms again at its volume, to 0.003 eV/Å, and found its force constants by perturbation theory, at 500 eV and Γ. They were interpolated to 4×4×4 wavevectors, with the long-ranged forces of the Born charges. A mode's diffusivity sums its couplings to the others by the heat flux, and we gave that sum's delta function a Gaussian's standard deviation of 1.4 meV, which is four spacings of the lower half of the modes. The modes have Bose–Einstein statistics, and the structure is frozen at every temperature. Anharmonicity, the long free paths of sound waves, any electrons' heat and a film's interfaces are left out.", "known_error": "It usually reads low, and it failed its check on films. For about 55 bulk oxide glasses at room temperature, it gave a median 0.8 of the measured value, and 0.65 to 1.1 for eight in ten. About a quarter of those were measured as diffusivities, which we multiplied by our own heat capacities. For 19 oxide and nitride films the median was 0.8 too, but that range was 0.5 to 1.6, and it predicted the changes between one laboratory's films no better than assuming none. In–Zn and In–Ga–Zn oxides read 0.45 to 0.75, and no oxide of Hf or Zr could be checked. Other temperatures are nearly unchecked, and the cold values can be much lower still, as Si₃N₄'s was at 100 K.", "at_300_k_w_per_m_k": 0.804, "along_x_y_and_z_at_300_k_w_per_m_k": [0.77, 0.806, 0.836], "by_temperature_w_per_m_k": {"100 K": 0.428, "150 K": 0.578, "200 K": 0.679, "250 K": 0.751, "300 K": 0.804, "400 K": 0.878, "500 K": 0.924, "600 K": 0.954}}, "dielectric_response": {"method": "Perturbation theory in r²SCAN+rVV10 by our DFT code, on a shifted 2×2×2 mesh, with the ions' part from the harmonic modes at Γ. One soft mode can dominate that part in a cell.", "known_error": "These weren't themselves checked against measurements. In 356 oxide cells both constants were a median 2% above those of a method in VASP, whose static constant erred by about 25% against measured oxides. That one was 1.6 to 1.8 times too high for five of nine films with much La or Zr, and only 0.4 to 0.6 of the four highest measured constants, those of Nb₂O₅, SrTa₂O₆, LaLuO₃ and a bismuth borate.", "electronic_dielectric_constant": 2.64, "static_dielectric_constant": 7.24, "mean_born_charges_e": {"Ca": 2.38, "N": -2.12, "O": -1.75, "Si": 3.16, "Zr": 4.23}}, "run_times": ["r²SCAN+rVV10 relaxation, perturbation theory with a field and Allen–Feldman sums in our DFT code (100 atoms): 386 s on 16 vCPUs (AMD EPYC)."]}